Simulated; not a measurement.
{"formula": "Mg3PtO2(BO3)2", "space_group": "C2/m", "property": "effective masses", "method": {"name": "r²SCAN without spin–orbit coupling or phonons, as the bare bands' conductivity masses, averaged over each edge's carriers at 300 K", "program": "The DFT code and BoltzTraP2 26.3.1"}, "notes": ["A carrier's mass is the harmonic mean over directions.", "The distance to the next band is the least at one k-point, among the states within 0.1 eV of the edge.", "Spin–orbit coupling on its heavy atoms can change the masses markedly.", "Values are capped at 50 mₑ. A heavier mass is only rough, and the interpolation's noise can make it far too light.", "Coordinates of k are in the reciprocal axes of the conventional cell.", "The remaining notes are on the crystal's structure and ground state.", "In our tests on compounds of Rh, Ir, Pd, Pt or Au with oxygen or a halogen, the gap in r²SCAN was typically 30 to 50% narrower than HSE06's, which may itself be too wide."], "caution": "Some of these results are doubtful; see the notes after them.", "structure": {"cell": {"a": 16.818, "b": 3.118, "c": 5.214, "beta": 90.37}, "sites": [["Mg", "2a", 0, 0, 0], ["Mg", "4i", 0.185, 0, 0.3338], ["Pt", "2d", 0, 0.5, 0.5], ["B", "4i", 0.3503, 0, 0.1572], ["O", "4i", 0.0589, 0, 0.342], ["O", "4i", 0.3088, 0, 0.38], ["O", "4i", 0.3223, 0, 0.9164], ["O", "4i", 0.4363, 0, 0.1704]], "relaxed_in": "r²SCAN", "starting_structure": "a calculated one from the Open Quantum Materials Database"}, "values": {"electron_mass_mₑ": 9.2, "electron_masses_by_direction_mₑ": {"along b": 3.5, "at 6° from c": 28, "at 6° from the normal to the bc plane": "over 50"}, "electron_density_of_states_mass_mₑ": 17, "effective_density_of_conduction_states_at_300_K_per_cm3": 1.7e+21, "conduction_bottom_at": "near k = (0.09, 0.37, 0.04)", "distance_to_the_next_conduction_band_eV": 0.34, "hole_mass_mₑ": 2.7, "hole_masses_by_direction_mₑ": {"along b": 1.7, "along c": 2.0, "along a": "over 50"}, "hole_density_of_states_mass_mₑ": 4.2, "effective_density_of_valence_states_at_300_K_per_cm3": 2.2e+20, "valence_top_at": "near k = (0, 0.51, 0)", "distance_to_the_next_valence_band_eV": 0.19}, "ground_state": {"method": "r²SCAN", "program": "dft", "energy_above_hull_meV_per_atom": 0, "magnetic_order": "none"}, "notes_on_the_results": {"notes": ["Electrons, whose edge lies at a point near k = (0.09, 0.37, 0.04): 3.52 mₑ along b, 28.1 at 6° from c and 190 at 6° from the normal to the bc plane, with a harmonic mean of 9.22. Their density-of-states mass, with all bands and valleys, is 16.9 mₑ. At the edge's own wavevector, the next band lies 0.46 eV higher. Among the states within 0.1 eV of the edge, that vertical distance falls to about 0.34 eV.", "Holes, whose edge lies at a point near k = (0, 0.51, 0): 1.73 mₑ along b, 1.99 along c and 56 along a, with a harmonic mean of 2.73. Their density-of-states mass, with all bands and valleys, is 4.22 mₑ. At the edge's own wavevector, the next band lies 0.40 eV lower. Among the states within 0.1 eV of the edge, that vertical distance falls to about 0.19 eV.", "HSE06 puts the valence top at Γ, so the holes' masses may differ from these."], "on_the_method": {"known_error": "We have no test on bands as narrow as its electrons', whose masses depend strongly on the functional, and whose real carriers often hop as small polarons."}}, "run_times": {"this_property": ["r²SCAN single point with band energies, 5 runs (14 atoms, 60 k-points): from 5 s (bands at 296 k-points) to 11 s (bands at 320 k-points) on 16 vCPUs (AMD EPYC), summing to 36 s.", "r²SCAN single point with band energies (14 atoms, 60 k-points, bands at 2 k-points): 6 s on 4 vCPUs (AMD EPYC).", "BoltzTraP2, band interpolation and Boltzmann transport (14 atoms, 5 bands, 524 irreducible k-points): 11 s on 4 vCPUs (AMD EPYC).", "Together these used 11 vCPU-minutes."]}}